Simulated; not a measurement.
{"formula": "In3AlN4", "space_group": "Cm", "property": "elastic stiffness", "method": {"name": "r²SCAN, from the stresses under strains of about 1% with the atoms relaxed, at 0 K", "program": "dft", "known_error": "In our tests of r²SCAN on semiconductors and insulators without moments, the bulk modulus was typically 6% from the measured one (167 crystals), and the shear modulus 4%, mostly too high (57)."}, "notes": ["The constants are the independent ones, in Voigt's notation, with x along a and y in the plane of a and b.", "The first three moduli are a polycrystal's, as Hill's means of Reuss's and Voigt's bounds, and they give the sound speeds and the Debye temperature. The hydrostatic bulk modulus is a single crystal's, in the limit of zero pressure. The minimum conductivity is Cahill's estimate of what vibrations alone would carry in the same solid fully disordered, at high temperature, and isn't the crystal's.", "An elastically stable crystal can still have unstable vibrations."], "structure": {"cell": {"a": 12.596, "b": 3.421, "c": 5.952, "beta": 117.86}, "sites": [["In", "2a", 0, 0, 0], ["In", "2a", 0.2424, 0, 0.9055], ["In", "2a", 0.4867, 0, 0.4897], ["Al", "2a", 0.7442, 0, 0.4169], ["N", "2a", 0.1964, 0, 0.2227], ["N", "2a", 0.4326, 0, 0.0973], ["N", "2a", 0.6818, 0, 0.6555], ["N", "2a", 0.9157, 0, 0.5901]], "relaxed_in": "r²SCAN", "starting_structure": "an ordered model of a disordered alloy, made by putting other elements into a structure from the Materials Project or the Crystallography Open Database and relaxing it with the learned potential PET-OMat"}, "values": {"bulk_modulus_GPa": 154, "shear_modulus_GPa": 67.8, "young_modulus_GPa": 177, "poisson_ratio": 0.31, "elastically_stable": true, "elastic_constants_GPa": {"C11": 255, "C12": 98.3, "C13": 114, "C22": 247, "C23": 108, "C33": 242, "C44": 65.3, "C55": 75.1, "C66": 60.8, "C15": 16.0, "C25": -6.8, "C35": -4.2, "C46": -3.0}, "density_g_per_cm3": 6.26, "hydrostatic_bulk_modulus_GPa": 154, "bulk_modulus_bounds_GPa": [154, 154], "shear_modulus_bounds_GPa": [67.2, 68.5], "universal_anisotropy_index": 0.1, "bulk_over_shear_modulus": 2.27, "young_moduli_along_x_y_z_GPa": [185, 186, 171], "linear_compressibilities_along_x_y_z_per_TPa": [2.1, 2.28, 2.12], "longitudinal_sound_speed_km_per_s": 6.25, "transverse_sound_speed_km_per_s": 3.29, "mean_sound_speed_km_per_s": 3.68, "debye_temperature_K": 453, "minimum_lattice_thermal_conductivity_W_per_m_K": 1.2}, "ground_state": {"method": "r²SCAN", "program": "dft", "energy_above_hull_meV_per_atom": 69, "magnetic_order": "none"}, "notes_on_the_results": {"notes": ["The remaining notes are on the crystal's structure and ground state.", "At its size, the gap in r²SCAN is typically 20 to 40% too narrow, by our tests, and can be under half the real one."]}, "run_times": {"this_property": ["r²SCAN relaxation in a fixed cell for the elastic constants, 8 runs (8 atoms, 480 k-points): from 44 s to 2.5 min (both of those: 4 steps) on 4 vCPUs, summing to 13 min."]}}